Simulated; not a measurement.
{"material": "amorphous Al₁O₁.₀₉N₀.₂₇ on GaAs", "family": "amorphous insulators on silicon, germanium and other cubic channels", "design": {"channel": "GaAs", "host": "Al", "guest": null, "share": 0.3, "nitrogen": 0.2}, "what": "one periodic stack of amorphous Al₁O₁.₀₉N₀.₂₇ and GaAs(001), with two interfaces", "formula": "Al69Ga48As40N21O84", "method": "A stack is periodic, with two abrupt interfaces on GaAs(001), and has no native oxide, interlayer, hydrogen or fixed charge. Both of the channel's faces end in Ga. The insulator has just enough extra anions to take the electrons of the faces' cut bonds. The insulator was melted and quenched between the faces by the learned potential PET-MAD, with every mass set to 25 u, under restraints that keep the channel whole, its back bonds free of anions, the anions apart and the film unpolarised. Then r²SCAN relaxed it for up to about eight steps at one k-point, with the channel's inner planes held, and lined up the two sides by the potentials at their atoms. The insulator's edges are medians over 6 cells of the glass alone, which PET-MAD quenched and r²SCAN relaxed. They are from PBE0 with 1/ε∞ of exact exchange, in one snapshot of PET-MAD's zero-point and 300 K vibrations. The channel's edges are HSE06's at r²SCAN's lattice, with the valence edge raised as spin–orbit coupling raises r²SCAN's. The code is our DFT code, but for the channel's lattice and spin–orbit shift and the glass's ε∞, which are VASP's.", "check_against_measurements": {"summary": "This method failed its check, against internal photoemission from one group on 12 channels and photoemission from seven groups on silicon. Between channels, a change in the insulator's conduction edge over the channel's valence edge was 0.68 eV off (root mean square), where 0.5 was allowed and predicting no change gives 0.70. A change of insulator was 0.69 eV off for electrons, against 0.64, and 0.87 for holes, against 0.92. Without silica, both were about twice as far off as predicting no change. Against internal photoemission, the conduction edges of insulators other than silica lay 0.5 eV too low on silicon, on average, and 0.5 eV too high on germanium. Barriers for holes were 0.7 eV too high on average, and Al₂O₃'s and HfO₂'s on silicon 0.9 to 2.3 eV too high. Nine of the alloy channels weren't compared, SiGe among them. The channel's gap, which the barrier for electrons subtracts, is unchecked, as are the density, the permittivity and the bonds.", "properties": {}}, "caveats": ["The potential feels no long-range field, and it sets where the ions near the interface end up, and so the interface's dipole. Melting eight pairs again in r²SCAN moved their mean barriers by up to 0.7 eV, and the standard errors leave that out.", "A stack has a gap if r²SCAN gives it over 0.3 eV at its one k-point. The others are averaged in, and the mean is unsound if they are the majority.", "By our own rule, a cell is partly crystallised if its cations' strongest Bragg peak is over half a perfect crystal's. Glassy ones have 0.15 to 0.4 of it, and some lie between.", "The hybrid's gaps of these glasses can miss those of real films by about 2 eV either way. Silica's is 9.9 eV against a measured 8.9 (Afanas'ev and Stesmans, 2000)."], "against_photoemission": "This very pair wasn't compared. In the check's Al₂O₃ on GaAs, the insulator's conduction edge over the channel's valence edge is 0.12 eV below one group's measured value, and the barrier for holes is 1.19 eV above what follows from that group's gap of the insulator. Nitrogen moves the valence edge, and this design may miss by another amount.", "this_stack": {"electron_barrier_ev": 2.138, "hole_barrier_ev": 2.55, "r2scan_gap_at_one_k_point_ev": 1.262}, "mean_of_all_stacks": {"electron_barrier_ev": 1.871, "hole_barrier_ev": 2.823, "percent_with_a_gap": 90.0}, "partly_crystallised": false, "strongest_bragg_peak_of_the_cations": 0.187, "mean_atom_of_the_channel_faces": {"bonds_to_insulator_anions": 1.875, "bonds_to_insulator_cations": 0.5, "bonds_along_the_face": 0.0, "share_with_under_four_bonds": 0.188}, "largest_force_left_ev_angstrom": 0.055, "quench_ps": 13.8, "structure_from_learned_potential": {"lattice_angstrom": [[11.336, 0.0, 0.0], [0.0, 11.336, 0.0], [0.0, 0.0, 32.508]], "sites_fractional": [["Ga", 0.9501, 0.9737, 0.436], ["Ga", 0.2601, 0.2582, 0.4439], ["Ga", 0.0324, 0.5011, 0.4434], ["Ga", 0.235, 0.7497, 0.4317], ["Ga", 0.459, 0.9528, 0.4319], ["Ga", 0.7165, 0.2187, 0.4335], ["Ga", 0.5022, 0.5538, 0.4301], ["Ga", 0.8119, 0.7367, 0.459], ["As", 0.1325, 0.3697, 0.3942], ["As", 0.3768, 0.1277, 0.3972], ["As", 0.1063, 0.8773, 0.3909], ["As", 0.3626, 0.6359, 0.3849], ["As", 0.6171, 0.3855, 0.3984], ["As", 0.8683, 0.1271, 0.3922], ["As", 0.6231, 0.854, 0.3939], ["As", 0.8862, 0.6215, 0.3988], ["Ga", 0.0024, 0.2514, 0.3494], ["Ga", 0.2468, 0.0028, 0.3507], ["Ga", 0.9936, 0.7455, 0.3487], ["Ga", 0.2447, 0.4932, 0.3473], ["Ga", 0.4983, 0.2493, 0.3504], ["Ga", 0.7378, 0.9896, 0.3498], ["Ga", 0.5033, 0.7553, 0.3453], ["Ga", 0.7543, 0.5042, 0.3523], ["As", 0.125, 0.125, 0.3051], ["As", 0.375, 0.375, 0.3051], ["As", 0.125, 0.625, 0.3051], ["As", 0.375, 0.875, 0.3051], ["As", 0.625, 0.125, 0.3051], ["As", 0.875, 0.375, 0.3051], ["As", 0.625, 0.625, 0.3051], ["As", 0.875, 0.875, 0.3051], ["Ga", 0.0, 0.0, 0.2615], ["Ga", 0.25, 0.25, 0.2615], ["Ga", 0.0, 0.5, 0.2615], ["Ga", 0.25, 0.75, 0.2615], ["Ga", 0.5, 0.0, 0.2615], ["Ga", 0.75, 0.25, 0.2615], ["Ga", 0.5, 0.5, 0.2615], ["Ga", 0.75, 0.75, 0.2615], ["As", 0.125, 0.375, 0.218], ["As", 0.375, 0.125, 0.218], ["As", 0.125, 0.875, 0.218], ["As", 0.375, 0.625, 0.218], ["As", 0.625, 0.375, 0.218], ["As", 0.875, 0.125, 0.218], ["As", 0.625, 0.875, 0.218], ["As", 0.875, 0.625, 0.218], ["Ga", 0.0, 0.25, 0.1744], ["Ga", 0.25, 0.0, 0.1744], ["Ga", 0.0, 0.75, 0.1744], ["Ga", 0.25, 0.5, 0.1744], ["Ga", 0.5, 0.25, 0.1744], ["Ga", 0.75, 0.0, 0.1744], ["Ga", 0.5, 0.75, 0.1744], ["Ga", 0.75, 0.5, 0.1744], ["As", 0.125, 0.125, 0.1308], ["As", 0.375, 0.375, 0.1308], ["As", 0.125, 0.625, 0.1308], ["As", 0.375, 0.875, 0.1308], ["As", 0.625, 0.125, 0.1308], ["As", 0.875, 0.375, 0.1308], ["As", 0.625, 0.625, 0.1308], ["As", 0.875, 0.875, 0.1308], ["Ga", 0.0021, 0.9966, 0.0874], ["Ga", 0.2513, 0.2527, 0.0864], ["Ga", 0.0056, 0.4889, 0.0842], ["Ga", 0.2556, 0.7439, 0.0878], ["Ga", 0.4995, 0.0018, 0.0893], ["Ga", 0.7533, 0.2572, 0.085], ["Ga", 0.4989, 0.5035, 0.0859], ["Ga", 0.7521, 0.752, 0.0881], ["As", 0.1352, 0.3697, 0.0365], ["As", 0.3742, 0.1211, 0.0453], ["As", 0.1436, 0.8817, 0.0454], ["As", 0.3764, 0.6263, 0.0418], ["As", 0.6391, 0.4026, 0.0391], ["As", 0.8895, 0.1304, 0.0429], ["As", 0.6248, 0.878, 0.0465], ["As", 0.8754, 0.6286, 0.0406], ["Ga", 0.0585, 0.1945, 0.9977], ["Ga", 0.2752, 0.9847, 0.9919], ["Ga", 0.0555, 0.7173, 0.0137], ["Ga", 0.2656, 0.4959, 0.9912], ["Ga", 0.527, 0.2379, 0.017], ["Ga", 0.732, 0.0266, 0.0098], ["Ga", 0.4844, 0.7804, 0.0005], ["Ga", 0.7179, 0.5922, 0.989], ["N", 0.1084, 0.0688, 0.8737], ["Al", 0.2498, 0.1745, 0.6754], ["Al", 0.5908, 0.6267, 0.531], ["O", 0.7983, 0.6483, 0.9379], ["Al", 0.6759, 0.1291, 0.9339], ["O", 0.1832, 0.3243, 0.6858], ["Al", 0.8543, 0.5784, 0.5174], ["Al", 0.8402, 0.4761, 0.616], ["Al", 0.6819, 0.6898, 0.6249], ["O", 0.1683, 0.8501, 0.7497], ["O", 0.3333, 0.3818, 0.4792], ["Al", 0.2065, 0.7535, 0.6338], ["Al", 0.6769, 0.664, 0.7216], ["Al", 0.6882, 0.1643, 0.7214], ["O", 0.5581, 0.0966, 0.8997], ["N", 0.9759, 0.2229, 0.5352], ["Al", 0.1262, 0.1681, 0.5226], ["Al", 0.8073, 0.9496, 0.6941], ["N", 0.7279, 0.0127, 0.7457], ["Al", 0.1441, 0.1539, 0.9224], ["O", 0.8762, 0.8935, 0.6451], ["N", 0.3981, 0.8923, 0.9712], ["Al", 0.8626, 0.0014, 0.775], ["Al", 0.2059, 0.8403, 0.8013], ["Al", 0.5606, 0.4802, 0.854], ["O", 0.8784, 0.4753, 0.5577], ["Al", 0.6887, 0.9828, 0.4919], ["O", 0.9338, 0.347, 0.6993], ["Al", 0.4105, 0.7535, 0.7555], ["Al", 0.4199, 0.8883, 0.8224], ["Al", 0.2495, 0.4207, 0.725], ["Al", 0.1852, 0.6947, 0.9292], ["O", 0.4485, 0.9774, 0.5814], ["Al", 0.584, 0.4406, 0.5902], ["Al", 0.454, 0.7879, 0.4924], ["O", 0.8255, 0.0908, 0.5982], ["Al", 0.8356, 0.4011, 0.7327], ["O", 0.0465, 0.9542, 0.483], ["O", 0.0017, 0.6927, 0.7522], ["Al", 0.8088, 0.5537, 0.8089], ["O", 0.6713, 0.1272, 0.474], ["O", 0.701, 0.9535, 0.5454], ["O", 0.1119, 0.543, 0.5417], ["Al", 0.0846, 0.5401, 0.5957], ["Al", 0.1144, 0.8997, 0.5689], ["O", 0.8592, 0.8609, 0.8011], ["O", 0.1311, 0.5754, 0.8113], ["O", 0.546, 0.1416, 0.7501], ["O", 0.2913, 0.4275, 0.844], ["Al", 0.3513, 0.8463, 0.9193], ["O", 0.9331, 0.8673, 0.8894], ["O", 0.5889, 0.669, 0.6709], ["O", 0.3238, 0.5162, 0.7627], ["O", 0.747, 0.1008, 0.6743], ["O", 0.2104, 0.2876, 0.5448], ["O", 0.5719, 0.5799, 0.8949], ["N", 0.326, 0.8634, 0.4652], ["O", 0.1964, 0.1345, 0.4742], ["Al", 0.2048, 0.9563, 0.4949], ["Al", 0.4559, 0.5825, 0.9349], ["Al", 0.8347, 0.7954, 0.8499], ["O", 0.4459, 0.4033, 0.6142], ["Al", 0.0515, 0.6621, 0.8462], ["O", 0.9097, 0.4713, 0.7762], ["Al", 0.3367, 0.5124, 0.6009], ["O", 0.5358, 0.6593, 0.7483], ["N", 0.5754, 0.6689, 0.9666], ["N", 0.3569, 0.4565, 0.9444], ["O", 0.9041, 0.4479, 0.9241], ["O", 0.1601, 0.2164, 0.8132], ["O", 0.7622, 0.0013, 0.9533], ["Al", 0.9297, 0.2067, 0.588], ["Al", 0.662, 0.3223, 0.7932], ["O", 0.5349, 0.3697, 0.7683], ["N", 0.3289, 0.6437, 0.6322], ["Al", 0.1969, 0.2778, 0.5979], ["Al", 0.867, 0.7665, 0.7562], ["Al", 0.0422, 0.5503, 0.7666], ["Al", 0.4287, 0.6344, 0.6764], ["Al", 0.0298, 0.1684, 0.8366], ["O", 0.1695, 0.0588, 0.6946], ["N", 0.8227, 0.9037, 0.4705], ["O", 0.1627, 0.8061, 0.5277], ["O", 0.6601, 0.2186, 0.8329], ["O", 0.5491, 0.9132, 0.4799], ["Al", 0.3059, 0.0244, 0.5894], ["O", 0.5624, 0.9715, 0.8217], ["N", 0.093, 0.7871, 0.6762], ["O", 0.5175, 0.7681, 0.5412], ["O", 0.0693, 0.6285, 0.8993], ["N", 0.6999, 0.8218, 0.8856], ["O", 0.7664, 0.2332, 0.9112], ["Al", 0.2135, 0.4264, 0.5188], ["O", 0.3264, 0.7098, 0.7121], ["O", 0.4006, 0.2182, 0.6843], ["Al", 0.9057, 0.3037, 0.9138], ["O", 0.2024, 0.4351, 0.608], ["O", 0.1519, 0.6278, 0.4619], ["Al", 0.4472, 0.2424, 0.6313], ["O", 0.7744, 0.7911, 0.7124], ["Al", 0.5965, 0.9536, 0.8734], ["O", 0.4662, 0.4875, 0.6998], ["O", 0.6962, 0.4529, 0.8245], ["O", 0.9462, 0.9526, 0.7289], ["O", 0.0932, 0.3894, 0.4855], ["N", 0.3009, 0.17, 0.6185], ["O", 0.9945, 0.4679, 0.6311], ["O", 0.5676, 0.4471, 0.5349], ["O", 0.0583, 0.2368, 0.6209], ["N", 0.9422, 0.7078, 0.5038], ["Al", 0.9134, 0.5858, 0.9063], ["Al", 0.7977, 0.1712, 0.8545], ["O", 0.1493, 0.6308, 0.9781], ["O", 0.3449, 0.6843, 0.9205], ["O", 0.6801, 0.4478, 0.6333], ["O", 0.904, 0.1063, 0.8115], ["O", 0.952, 0.9024, 0.5646], ["O", 0.0784, 0.695, 0.605], ["N", 0.1896, 0.0319, 0.5469], ["Al", 0.4806, 0.5149, 0.7615], ["Al", 0.5187, 0.2037, 0.8602], ["Al", 0.0985, 0.6739, 0.5109], ["Al", 0.9575, 0.3705, 0.5166], ["Al", 0.3386, 0.3681, 0.8954], ["O", 0.9289, 0.2642, 0.8613], ["O", 0.4494, 0.8826, 0.8785], ["Al", 0.4364, 0.4702, 0.5071], ["O", 0.4625, 0.8957, 0.7623], ["O", 0.6728, 0.8419, 0.6085], ["Al", 0.0383, 0.3459, 0.662], ["O", 0.2793, 0.9647, 0.8217], ["O", 0.5888, 0.224, 0.6115], ["N", 0.4827, 0.6162, 0.4829], ["N", 0.3878, 0.1843, 0.8318], ["Al", 0.9378, 0.8686, 0.511], ["O", 0.6083, 0.2891, 0.6963], ["O", 0.473, 0.5461, 0.8174], ["Al", 0.7304, 0.1871, 0.6278], ["O", 0.092, 0.8106, 0.8368], ["O", 0.7202, 0.5042, 0.7163], ["O", 0.3185, 0.3008, 0.753], ["O", 0.1374, 0.537, 0.7239], ["Al", 0.3095, 0.5699, 0.8146], ["N", 0.8346, 0.6417, 0.6295], ["Al", 0.4682, 0.2634, 0.7309], ["O", 0.7572, 0.032, 0.8736], ["Al", 0.8063, 0.9284, 0.9097], ["Al", 0.0869, 0.9096, 0.8824], ["O", 0.2184, 0.8951, 0.6101], ["O", 0.6295, 0.1488, 0.9856], ["O", 0.832, 0.305, 0.6144], ["O", 0.4999, 0.3536, 0.8795], ["O", 0.8913, 0.4675, 0.4795], ["Al", 0.614, 0.4377, 0.6823], ["N", 0.334, 0.7396, 0.8064], ["N", 0.8862, 0.6375, 0.8501], ["N", 0.1889, 0.8508, 0.9187], ["Al", 0.2524, 0.1066, 0.8441], ["Al", 0.157, 0.7079, 0.7201], ["Al", 0.8092, 0.9349, 0.5935], ["O", 0.3346, 0.5058, 0.5455], ["O", 0.0136, 0.2311, 0.9422], ["Al", 0.5694, 0.8931, 0.5702], ["Al", 0.6604, 0.6947, 0.9165], ["N", 0.1661, 0.0914, 0.9734], ["O", 0.6106, 0.6015, 0.585], ["O", 0.7628, 0.2787, 0.7557], ["Al", 0.9534, 0.7472, 0.6425], ["O", 0.7613, 0.66, 0.7737], ["Al", 0.2979, 0.298, 0.8082], ["Al", 0.0969, 0.9312, 0.7081], ["O", 0.7218, 0.6475, 0.5029], ["O", 0.2547, 0.2417, 0.9018], ["Al", 0.5786, 0.9992, 0.7683]]}, "structure_after_r2scan": {"lattice_angstrom": [[11.336, 0.0, 0.0], [0.0, 11.336, 0.0], [0.0, 0.0, 32.508]], "sites_fractional": [["Ga", 0.9477, 0.9693, 0.4352], ["Ga", 0.2562, 0.254, 0.4441], ["Ga", 0.0307, 0.494, 0.4431], ["Ga", 0.2313, 0.7457, 0.4321], ["Ga", 0.4566, 0.9509, 0.4315], ["Ga", 0.7173, 0.2178, 0.4334], ["Ga", 0.5009, 0.5541, 0.4293], ["Ga", 0.8102, 0.7305, 0.4587], ["As", 0.1313, 0.3659, 0.3935], ["As", 0.3765, 0.1266, 0.3974], ["As", 0.1048, 0.8752, 0.3908], ["As", 0.3598, 0.6356, 0.3845], ["As", 0.6172, 0.3844, 0.3987], ["As", 0.8674, 0.1249, 0.3917], ["As", 0.6205, 0.8513, 0.3938], ["As", 0.8871, 0.6186, 0.3985], ["Ga", 0.0008, 0.2498, 0.3491], ["Ga", 0.2464, 0.0018, 0.3511], ["Ga", 0.9927, 0.7438, 0.3484], ["Ga", 0.2431, 0.4913, 0.3473], ["Ga", 0.4985, 0.2491, 0.3506], ["Ga", 0.7363, 0.9883, 0.35], ["Ga", 0.5015, 0.7534, 0.3452], ["Ga", 0.7539, 0.5035, 0.3524], ["As", 0.125, 0.125, 0.3051], ["As", 0.375, 0.375, 0.3051], ["As", 0.125, 0.625, 0.3051], ["As", 0.375, 0.875, 0.3051], ["As", 0.625, 0.125, 0.3051], ["As", 0.875, 0.375, 0.3051], ["As", 0.625, 0.625, 0.3051], ["As", 0.875, 0.875, 0.3051], ["Ga", 0.0, 0.0, 0.2615], ["Ga", 0.25, 0.25, 0.2615], ["Ga", 0.0, 0.5, 0.2615], ["Ga", 0.25, 0.75, 0.2615], ["Ga", 0.5, 0.0, 0.2615], ["Ga", 0.75, 0.25, 0.2615], ["Ga", 0.5, 0.5, 0.2615], ["Ga", 0.75, 0.75, 0.2615], ["As", 0.125, 0.375, 0.218], ["As", 0.375, 0.125, 0.218], ["As", 0.125, 0.875, 0.218], ["As", 0.375, 0.625, 0.218], ["As", 0.625, 0.375, 0.218], ["As", 0.875, 0.125, 0.218], ["As", 0.625, 0.875, 0.218], ["As", 0.875, 0.625, 0.218], ["Ga", 0.0, 0.25, 0.1744], ["Ga", 0.25, 0.0, 0.1744], ["Ga", 0.0, 0.75, 0.1744], ["Ga", 0.25, 0.5, 0.1744], ["Ga", 0.5, 0.25, 0.1744], ["Ga", 0.75, 0.0, 0.1744], ["Ga", 0.5, 0.75, 0.1744], ["Ga", 0.75, 0.5, 0.1744], ["As", 0.125, 0.125, 0.1308], ["As", 0.375, 0.375, 0.1308], ["As", 0.125, 0.625, 0.1308], ["As", 0.375, 0.875, 0.1308], ["As", 0.625, 0.125, 0.1308], ["As", 0.875, 0.375, 0.1308], ["As", 0.625, 0.625, 0.1308], ["As", 0.875, 0.875, 0.1308], ["Ga", 0.0022, 0.9959, 0.0874], ["Ga", 0.2517, 0.2513, 0.0861], ["Ga", 0.0061, 0.4878, 0.084], ["Ga", 0.2547, 0.7434, 0.0878], ["Ga", 0.5003, 0.001, 0.0889], ["Ga", 0.7549, 0.2555, 0.0849], ["Ga", 0.5002, 0.5024, 0.0858], ["Ga", 0.7536, 0.7503, 0.088], ["As", 0.1329, 0.365, 0.0358], ["As", 0.3735, 0.1183, 0.0445], ["As", 0.1431, 0.8805, 0.0449], ["As", 0.375, 0.6234, 0.0419], ["As", 0.6397, 0.4001, 0.0384], ["As", 0.8882, 0.1276, 0.0424], ["As", 0.6235, 0.8738, 0.0463], ["As", 0.8757, 0.6263, 0.0405], ["Ga", 0.0577, 0.1866, 0.9969], ["Ga", 0.2772, 0.9791, 0.9911], ["Ga", 0.0554, 0.7153, 0.013], ["Ga", 0.2661, 0.4898, 0.9916], ["Ga", 0.5248, 0.2369, 0.0154], ["Ga", 0.7305, 0.0221, 0.0096], ["Ga", 0.4849, 0.7743, 0.0001], ["Ga", 0.7178, 0.584, 0.9894], ["N", 0.1091, 0.0593, 0.8728], ["Al", 0.2484, 0.1645, 0.675], ["Al", 0.5875, 0.6238, 0.5299], ["O", 0.7982, 0.638, 0.9385], ["Al", 0.6724, 0.1206, 0.9338], ["O", 0.1805, 0.3138, 0.6855], ["Al", 0.8492, 0.5705, 0.5166], ["Al", 0.8364, 0.4677, 0.6155], ["Al", 0.682, 0.6861, 0.6252], ["O", 0.1669, 0.8367, 0.7494], ["O", 0.33, 0.3777, 0.4784], ["Al", 0.2049, 0.7438, 0.6331], ["Al", 0.6758, 0.6528, 0.7212], ["Al", 0.6875, 0.1521, 0.7217], ["O", 0.5557, 0.086, 0.8996], ["N", 0.9735, 0.217, 0.5351], ["Al", 0.1227, 0.1612, 0.5222], ["Al", 0.8074, 0.9394, 0.6944], ["N", 0.7268, 0.001, 0.7458], ["Al", 0.1415, 0.1459, 0.9218], ["O", 0.8759, 0.8834, 0.6451], ["N", 0.3996, 0.8867, 0.9705], ["Al", 0.8612, 0.9899, 0.7751], ["Al", 0.2048, 0.8264, 0.8009], ["Al", 0.5595, 0.4705, 0.8544], ["O", 0.8701, 0.4662, 0.5568], ["Al", 0.6873, 0.9782, 0.491], ["O", 0.9328, 0.3354, 0.6997], ["Al", 0.4097, 0.7406, 0.755], ["Al", 0.4199, 0.8751, 0.8218], ["Al", 0.2478, 0.4085, 0.725], ["Al", 0.1853, 0.6857, 0.9294], ["O", 0.4458, 0.97, 0.5795], ["Al", 0.58, 0.4459, 0.5891], ["Al", 0.4507, 0.7865, 0.4921], ["O", 0.8249, 0.082, 0.5984], ["Al", 0.8338, 0.3898, 0.7327], ["O", 0.0439, 0.9472, 0.482], ["O", 0.9993, 0.6805, 0.7512], ["Al", 0.8074, 0.5435, 0.8092], ["O", 0.6705, 0.1224, 0.4724], ["O", 0.7012, 0.9473, 0.5442], ["O", 0.1042, 0.532, 0.541], ["Al", 0.0815, 0.5301, 0.5956], ["Al", 0.113, 0.8917, 0.5681], ["O", 0.8585, 0.8489, 0.8009], ["O", 0.1294, 0.5654, 0.8108], ["O", 0.5427, 0.128, 0.7488], ["O", 0.2895, 0.4186, 0.8441], ["Al", 0.3511, 0.8371, 0.9192], ["O", 0.9322, 0.8589, 0.8896], ["O", 0.5871, 0.6637, 0.6706], ["O", 0.3234, 0.505, 0.7622], ["O", 0.7502, 0.0895, 0.6751], ["O", 0.2091, 0.2789, 0.5444], ["O", 0.5713, 0.5706, 0.8951], ["N", 0.3228, 0.8613, 0.4645], ["O", 0.1924, 0.1288, 0.4736], ["Al", 0.2016, 0.9523, 0.494], ["Al", 0.4572, 0.5743, 0.9361], ["Al", 0.8341, 0.7855, 0.8501], ["O", 0.4451, 0.393, 0.6116], ["Al", 0.0514, 0.6511, 0.8465], ["O", 0.9078, 0.4606, 0.7762], ["Al", 0.333, 0.5018, 0.6003], ["O", 0.5348, 0.6464, 0.748], ["N", 0.5764, 0.6608, 0.967], ["N", 0.3599, 0.448, 0.9456], ["O", 0.9034, 0.4373, 0.9238], ["O", 0.1571, 0.2059, 0.812], ["O", 0.7596, 0.9937, 0.9532], ["Al", 0.9259, 0.1994, 0.5878], ["Al", 0.6605, 0.3124, 0.7934], ["O", 0.5343, 0.3578, 0.7675], ["N", 0.3275, 0.6336, 0.6314], ["Al", 0.1942, 0.2678, 0.5976], ["Al", 0.8652, 0.755, 0.756], ["Al", 0.0401, 0.5393, 0.7664], ["Al", 0.4276, 0.6243, 0.6756], ["Al", 0.0274, 0.1589, 0.8361], ["O", 0.1705, 0.0462, 0.6939], ["N", 0.8206, 0.8979, 0.4691], ["O", 0.1581, 0.7978, 0.5268], ["O", 0.6561, 0.2079, 0.8326], ["O", 0.5457, 0.912, 0.4794], ["Al", 0.3036, 0.0156, 0.5885], ["O", 0.5607, 0.9609, 0.8213], ["N", 0.0926, 0.7759, 0.6756], ["O", 0.5173, 0.7652, 0.5401], ["O", 0.0695, 0.6184, 0.8996], ["N", 0.6994, 0.8125, 0.8856], ["O", 0.7621, 0.2244, 0.9107], ["Al", 0.2099, 0.4173, 0.5184], ["O", 0.3255, 0.698, 0.7116], ["O", 0.3978, 0.2129, 0.6836], ["Al", 0.9019, 0.2931, 0.9138], ["O", 0.1992, 0.425, 0.6073], ["O", 0.1486, 0.6218, 0.4614], ["Al", 0.4455, 0.2311, 0.6303], ["O", 0.7733, 0.7798, 0.7122], ["Al", 0.5953, 0.9434, 0.873], ["O", 0.4672, 0.477, 0.6984], ["O", 0.6947, 0.4425, 0.8246], ["O", 0.9458, 0.9411, 0.729], ["O", 0.0917, 0.3803, 0.4844], ["N", 0.2982, 0.1602, 0.618], ["O", 0.9911, 0.4571, 0.6306], ["O", 0.563, 0.4495, 0.534], ["O", 0.0554, 0.2274, 0.6205], ["N", 0.9377, 0.7005, 0.5028], ["Al", 0.9131, 0.5757, 0.9068], ["Al", 0.7946, 0.1612, 0.8542], ["O", 0.1497, 0.6254, 0.9787], ["O", 0.3453, 0.6754, 0.9214], ["O", 0.6748, 0.4401, 0.6319], ["O", 0.902, 0.0956, 0.8113], ["O", 0.9506, 0.8938, 0.564], ["O", 0.0767, 0.6844, 0.6045], ["N", 0.1872, 0.0246, 0.5462], ["Al", 0.4799, 0.5027, 0.7612], ["Al", 0.5151, 0.1936, 0.8606], ["Al", 0.0939, 0.6654, 0.5107], ["Al", 0.9557, 0.3645, 0.5164], ["Al", 0.3367, 0.3609, 0.8962], ["O", 0.9261, 0.253, 0.8613], ["O", 0.4485, 0.8713, 0.8779], ["Al", 0.4308, 0.469, 0.5061], ["O", 0.4628, 0.8821, 0.7618], ["O", 0.6727, 0.8377, 0.6081], ["Al", 0.0352, 0.3354, 0.6617], ["O", 0.2792, 0.9518, 0.8198], ["O", 0.5848, 0.1984, 0.6133], ["N", 0.4764, 0.6155, 0.482], ["N", 0.3827, 0.1745, 0.833], ["Al", 0.9351, 0.8618, 0.5104], ["O", 0.6099, 0.2768, 0.6959], ["O", 0.4726, 0.5331, 0.817], ["Al", 0.7283, 0.175, 0.6287], ["O", 0.0918, 0.7995, 0.837], ["O", 0.7196, 0.4929, 0.7152], ["O", 0.3167, 0.2897, 0.7534], ["O", 0.1361, 0.5247, 0.7239], ["Al", 0.3093, 0.5587, 0.8142], ["N", 0.8329, 0.6325, 0.6294], ["Al", 0.4668, 0.2517, 0.7304], ["O", 0.7555, 0.0219, 0.873], ["Al", 0.8048, 0.9204, 0.9096], ["Al", 0.0864, 0.8997, 0.8824], ["O", 0.2173, 0.885, 0.6089], ["O", 0.6278, 0.1438, 0.9855], ["O", 0.8278, 0.2956, 0.615], ["O", 0.4979, 0.3439, 0.8797], ["O", 0.8906, 0.461, 0.4788], ["Al", 0.6133, 0.4244, 0.6816], ["N", 0.3337, 0.7271, 0.8061], ["N", 0.8855, 0.6274, 0.8505], ["N", 0.1892, 0.8416, 0.9184], ["Al", 0.2492, 0.092, 0.8411], ["Al", 0.1553, 0.6957, 0.7195], ["Al", 0.81, 0.927, 0.5939], ["O", 0.3285, 0.4998, 0.5448], ["O", 0.0081, 0.2176, 0.9418], ["Al", 0.5699, 0.8895, 0.5695], ["Al", 0.6606, 0.6851, 0.9167], ["N", 0.1654, 0.0833, 0.973], ["O", 0.61, 0.6021, 0.5844], ["O", 0.7612, 0.2678, 0.7562], ["Al", 0.952, 0.7369, 0.6424], ["O", 0.7596, 0.6482, 0.7734], ["Al", 0.295, 0.2884, 0.8088], ["Al", 0.0962, 0.9195, 0.7079], ["O", 0.7176, 0.6397, 0.5005], ["O", 0.2467, 0.2428, 0.9047], ["Al", 0.5775, 0.9871, 0.7679]]}, "definitions": "The barrier for holes is the channel's valence edge less the insulator's, and that for electrons is the insulator's conduction edge less the channel's. By our own rule, the glass's valence edge passes over one filled level for every 20 anions, which in oxides usually puts it 0.2 to 0.7 eV under the highest, and with nitrogen can put it further. Its conduction edge passes over up to as many empty levels that are spread over fewer than ten atoms.", "run_times": ["r²SCAN and HSE06 on the channel's crystal in our DFT code (8 atoms): 46 s on 16 vCPUs (Intel Xeon).", "melt, quench and vibrations of the glass with PET-MAD, 6 runs (130 atoms): 1,934 to 3,005 s each on 4 vCPUs (AMD EPYC).", "r²SCAN relaxation of the glass in our DFT code, 6 runs (130 atoms): 76 to 394 s each on 16 vCPUs (AMD EPYC, Intel Xeon).", "levels of the glass in our DFT code, once with HSE06 and twice with dielectric-dependent PBE0, 6 runs (130 atoms): 138 to 437 s each on 16 vCPUs (AMD EPYC, Intel Xeon).", "melt and quench of the insulator on the channel with PET-MAD, 10 runs (262 atoms): 598 to 1,761 s each on 16 vCPUs (AMD EPYC, Intel Xeon).", "r²SCAN relaxation of the stack in our DFT code, 10 runs (262 atoms): 193 to 485 s each on 16 vCPUs (Intel Xeon)."]}